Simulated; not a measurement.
{"film": "amorphous Y₂Si₂O₇", "guest": "Al", "charge": "+1", "method": "Plane-wave PAW DFT in our DFT code, at Γ, in fixed periodic cells with one added atom of the guest. Many starts were proposed by a learned potential, and r²SCAN found every structure here, with a cutoff of 330 eV, coarse grids and a held total spin. Energies are single points at those structures, with a free spin and the program's search for lower electronic states, in r²SCAN, r²SCAN+rVV10 and PBEsol at 570 eV, and in HSE06 and DD-PBE0 at 510 eV. (The cutoffs are smooth, and the program's warnings quote their upper ends, 10% higher.) Another method may prefer another site, spin or path than r²SCAN's. DD-PBE0 is PBE0 with 1/ε∞ of exact exchange, here 0.32. A full shell with a wide gap was tested for a magnetic state only in r²SCAN. There is no spin–orbit coupling, and no thermal or zero-point term. A cell's highest filled and lowest empty Kohn–Sham levels are given where they lie at the guest, shifted for its images, which can put them outside the gap.", "cells": "The film is modelled by 5 periodic cells, with no surface, which were chosen from 8 for a low energy and a wide gap. They were quenched from the melt, with springs to keep hot anions from pairing: 5 by the learned potential NEP89, under 1 GPa, at a median of about 9 K/ps. The learned potential PET-MAD-S 1.6 then annealed each briefly and kept whichever of 210 or more local disturbances lowered it, and r²SCAN+rVV10 relaxed it to zero stress. This record uses 2 of them.", "check_against_measurements": "This film and charge haven't been checked. In the method's main check, which it missed, singly charged ions' barriers in SiO₂ and As₂Se₃ were about a quarter too low. Six looser comparisons were from 56% too low to 31% too high, and four disputed or doubtful measurements were missed by factors of 2 to 9.", "known_errors": "Cells' barriers scatter by a median 21% of their mean. A missed chain leaves a barrier too high, and a missed site too low. Searched twice as hard from another seed, 11 barriers under 2.8 eV moved by a mean of 7% (37% at worst). Higher ones are usually too high: 11 moved by a mean of 12% (39% at worst), mostly downwards. The RPA, at r²SCAN's structures, differed from 113 full shells' barriers by a mean of 4%, and VASP's r²SCAN from 14 barriers by 1%. In cells four times as large, 9 barriers at charge +1 moved by a mean of 1.4%, and 3 other saddles weren't found again. Real films have rarer and deeper traps, and other defects, than a few small cells do.", "film_alone": {"atoms_in_a_cell": {"O": 70, "Si": 20, "Y": 20}, "density_g_per_cm3": 4.04, "r²SCAN_permittivity_at_Γ_as_a_median_of_three_cells": {"static": 10.99, "optical": 3.09}, "gap_at_Γ_eV": {"r²SCAN": 4.9, "r²SCAN+rVV10": 4.79, "PBEsol": 4.26, "HSE06": 6.02, "DD-PBE0": 7.46}}, "definitions": "A cell's barrier is the highest top on the lowest chain of hops found that takes the guest from its lowest site to a site at least 10 Å away, and counts from the lowest site. The search, in r²SCAN, pulled the guest from the low sites in many directions, ran elastic bands between some of them, converged the saddles that mattered, and relaxed to both sides of each. The other methods were run only at the first site and r²SCAN's one or two highest tops, so they can miss their own highest. It's that atom's own barrier, with no field and no other defect. The charge is the whole cell's, and the barrier has no correction for its images. The film's strain energy is that of its atoms as they stand, with the guest taken away, over the untouched film. Its lasting change compares the last site with the first, each emptied and relaxed. Two of the film's atoms count as bonded up to 0.33 Å over their covalent radii's sum, unless both are Si, Ge, B or P and they share two or more N, O or C neighbours. A bond is listed as broken or made only if their distance also changes by over 0.5 Å, and a metal's contacts with metals, Si or Ge aren't listed.", "this_charge's_mean_energy_over_the_stablest_at_mid-gap_eV": {"HSE06": 3.18}, "mean_barrier_eV": {"r²SCAN": 4.28, "r²SCAN+rVV10": 4.26, "PBEsol": 3.97, "HSE06": 4.47, "DD-PBE0": 4.59}, "methods_spread_percent_of_r²SCAN's": 14, "methods_agree_on_the_cells'_order": true, "rates": {"about": "log₁₀ of the rate a second of such a move, from each method's mean barrier, with an assumed prefactor of 10¹³ a second, no field, and the film and the charge unchanged. An error of 0.2 eV is 1.5 powers of ten at 400 °C.", "100 °C": {"r²SCAN": -44.8, "r²SCAN+rVV10": -44.5, "PBEsol": -40.6, "HSE06": -47.4, "DD-PBE0": -49.0, "r²SCAN's_slowest_and_fastest_cells": [-51.4, -38.2]}, "400 °C": {"r²SCAN": -19.0, "r²SCAN+rVV10": -18.9, "PBEsol": -16.7, "HSE06": -20.5, "DD-PBE0": -21.4, "r²SCAN's_slowest_and_fastest_cells": [-22.7, -15.4]}}, "by_cell": {"cell 1": {"search": "3 paths that a learned potential proposed, 393 pulls (19 of them drawing together atoms of the film that had lost a bond) and 7 bands met 228 sites and 38 converged saddles, in 16,540 force calls, of which the last 7,863 gained little or nothing.", "barrier_eV": {"r²SCAN": 4.77, "r²SCAN+rVV10": 4.73, "PBEsol": 4.51, "HSE06": 5.04, "DD-PBE0": 5.21, "RPA on r²SCAN's orbitals, at Γ only, with a screening cutoff of 400 eV": 5.23}, "r²SCAN": {"lowest_site": {"film's_bonds_changed": {"broken": {"Si–O": 1, "Y–O": 3}, "made": {"Y–O": 1}}, "neighbours_Å": "O 1.74, O 1.74, O 1.75, O 1.76", "guest's_Bader_charge_e": 2.57, "cell's_moment_μB": 0, "highest_filled_level": {"over_the_film's_valence_edge_eV": 1.68, "share_on_the_guest": 0.01}, "film's_strain_energy_eV": 8.8, "atoms_within_3.6_Å_of_the_guest_xyz": "O 0.64 -0.70 -1.45; O -1.52 0.84 -0.13; O 1.39 1.02 0.31; O -0.34 -1.08 1.35; O 0.04 1.59 2.40; Y -2.13 0.23 1.94; Si 1.12 2.31 1.35; Si 0.27 -2.13 -2.12; Y 2.97 0.35 -1.11; O 0.06 3.19 0.27; O 2.65 -1.11 1.60; Y -1.48 2.60 -1.48; O 1.68 1.61 -2.46; O -1.41 -2.12 -2.35; Y -0.18 -3.36 1.09; O 0.51 -3.34 -1.09; Y 1.11 -0.90 3.29"}, "highest_top": {"distance_from_the_lowest_site_Å": 2.8, "film's_bonds_changed_since_then": {"broken": {"Si–O": 1, "Y–O": 15}, "made": {"Si–O": 1, "Y–O": 13}}, "neighbours_Å": "O 1.72, O 1.82, O 1.84, O 1.84", "guest's_Bader_charge_e": 2.56, "cell's_moment_μB": 0, "highest_filled_level": {"over_the_film's_valence_edge_eV": 0.78, "share_on_the_guest": 0.01}, "film's_strain_energy_eV": 10.87, "atoms_within_3.6_Å_of_the_guest_xyz": "O 0.44 -1.34 0.99; O -0.59 0.81 1.53; O -1.17 0.92 -1.07; O 0.82 -0.28 -1.62; Si 0.10 1.17 -2.07; O 2.42 0.43 0.28; Si -0.71 -0.95 2.20; O -1.49 -1.89 -1.15; O -2.18 -1.20 1.52; Y 2.23 -1.89 -0.70; O 0.86 2.46 -1.57; Y -3.21 -0.28 -0.43; Si -1.90 1.91 1.84"}, "hops": [{"top_eV": 1.98, "neighbours_at_the_top_Å": "O 1.71, O 1.74, O 1.78, O 1.93", "next_site_eV": 1.22, "neighbours_there_Å": "O 1.70, O 1.74, O 1.78, O 1.98", "guest_moves_Å": 1.5, "film's_largest_move_Å": 1.7}, {"top_eV": 3.01, "neighbours_at_the_top_Å": "O 1.72, O 1.78, O 1.83, O 1.97, O 2.26", "next_site_eV": 1.54, "neighbours_there_Å": "O 1.82, O 1.83, O 1.86, O 1.96, O 1.97, O 2.18", "guest_moves_Å": 2.3, "film's_largest_move_Å": 1.7, "lesser_sites_passed": 3}, {"top_eV": 4.06, "neighbours_at_the_top_Å": "O 1.76, O 1.77, O 1.85, O 1.94, O 2.06", "next_site_eV": 2.28, "neighbours_there_Å": "O 1.73, O 1.79, O 1.85, O 1.88, O 1.94", "guest_moves_Å": 1.2, "film's_largest_move_Å": 2.0, "lesser_sites_passed": 2}, {"top_eV": 4.77, "neighbours_at_the_top_Å": "O 1.72, O 1.82, O 1.84, O 1.84", "next_site_eV": 3.27, "neighbours_there_Å": "O 1.72, O 1.76, O 1.78, O 1.82", "guest_moves_Å": 3.1, "film's_largest_move_Å": 1.6, "lesser_sites_passed": 2}, {"top_eV": 4.77, "neighbours_at_the_top_Å": "O 1.77, O 1.83, O 1.85, O 1.91, O 2.45", "next_site_eV": 2.64, "neighbours_there_Å": "O 1.74, O 1.76, O 1.79, O 1.82", "guest_moves_Å": 4.6, "film's_largest_move_Å": 3.5, "lesser_sites_passed": 7}, {"top_eV": 4.59, "neighbours_at_the_top_Å": "O 1.69, O 1.69, O 1.73", "next_site_eV": 3.94, "neighbours_there_Å": "O 1.72, O 1.72, O 1.75, O 1.89", "guest_moves_Å": 1.6, "film's_largest_move_Å": 1.6}], "film's_bonds_changed_at_the_end": {"broken": {"Y–O": 25, "Si–O": 1}, "made": {"Si–O": 1, "Y–O": 20}}, "lasting_change_in_the_film_eV": 2.6}}, "cell 2": {"search": "9 paths that a learned potential proposed, 281 pulls (37 of them drawing together atoms of the film that had lost a bond) and 8 bands met 209 sites and 48 converged saddles, in 15,217 force calls, of which the last 7,528 gained little or nothing.", "barrier_eV": {"r²SCAN": 3.79, "r²SCAN+rVV10": 3.79, "PBEsol": 3.43, "HSE06": 3.9, "DD-PBE0": 3.97}, "r²SCAN": {"lowest_site": {"film's_bonds_changed": {"broken": {"Si–O": 2, "Y–O": 4}, "made": {"Y–O": 2, "Si–O": 1}}, "neighbours_Å": "O 1.81, O 1.83, O 1.84, O 1.89, O 1.93", "guest's_Bader_charge_e": 2.59, "cell's_moment_μB": 0, "film's_strain_energy_eV": 9.95, "atoms_within_3.6_Å_of_the_guest_xyz": "O -1.38 -0.29 1.14; O 0.97 0.88 1.28; O 0.58 1.12 -1.34; O -0.95 -0.96 -1.33; O 1.09 -1.44 0.69; Si 1.85 -0.40 1.87; Si 0.03 -2.11 -1.95; Si 0.43 2.71 -0.99; O -1.05 2.80 -0.31; O 1.41 -1.37 -2.38; Y -0.69 -2.21 2.07; Y -3.16 -1.02 -0.31; O -3.14 1.13 -0.54; O 0.89 -0.87 3.25; O 0.17 -3.39 -0.96; O 1.46 3.24 0.13"}, "highest_top": {"distance_from_the_lowest_site_Å": 1.1, "film's_bonds_changed_since_then": {"broken": {"Y–O": 5}, "made": {"Y–O": 5, "Si–O": 1}}, "neighbours_Å": "O 1.75, O 1.77, O 1.77, O 1.83", "guest's_Bader_charge_e": 2.58, "cell's_moment_μB": 0.0, "guest's_Hirshfeld_moment_μB": 0.03, "film's_strain_energy_eV": 8.74, "atoms_within_3.6_Å_of_the_guest_xyz": "O -0.37 -1.51 -0.82; O 0.19 -0.44 1.71; O 1.30 0.75 -0.95; O -1.71 0.64 -0.03; O -0.08 2.54 0.12; Si 1.39 2.35 -0.57; Si -1.63 2.27 -0.30; Si 1.87 -0.87 2.19; Si 0.78 -2.58 -1.36; O 1.98 -2.03 1.09; Y -2.77 -1.58 0.02; O 2.13 -1.82 -1.85; O 2.59 0.52 2.12; Y 0.13 -3.03 1.93"}, "hops": [{"top_eV": 3.79, "neighbours_at_the_top_Å": "O 1.75, O 1.77, O 1.77, O 1.83", "next_site_eV": 1.53, "neighbours_there_Å": "O 1.79, O 1.81, O 1.88, Y 3.09", "guest_moves_Å": 2.2, "film's_largest_move_Å": 1.2, "lesser_sites_passed": 2}, {"top_eV": 2.91, "neighbours_at_the_top_Å": "O 1.78, O 1.84, O 1.87, Y 3.12", "next_site_eV": 1.72, "neighbours_there_Å": "O 1.78, O 1.88, O 1.95, Y 3.06, Y 3.18", "guest_moves_Å": 0.2, "film's_largest_move_Å": 1.4}, {"top_eV": 3.67, "neighbours_at_the_top_Å": "O 1.80, O 1.97, O 2.17", "next_site_eV": 2.42, "neighbours_there_Å": "O 1.78, O 1.86, O 2.03, Y 2.87, Y 3.21", "guest_moves_Å": 3.3, "film's_largest_move_Å": 1.1, "lesser_sites_passed": 5}, {"top_eV": 3.54, "top_is": "the highest point of a pull or a band, as no saddle converged", "neighbours_at_the_top_Å": "O 1.77, O 1.83, Y 2.86", "next_site_eV": 1.85, "neighbours_there_Å": "O 1.85, O 1.87, O 1.95, O 1.95, Y 3.10", "guest_moves_Å": 2.7, "film's_largest_move_Å": 1.3}, {"top_eV": 3.36, "neighbours_at_the_top_Å": "O 1.80, O 1.83, O 1.84, O 2.06", "next_site_eV": 2.03, "neighbours_there_Å": "O 1.77, O 1.88, O 1.90, O 2.00, Si 2.46", "guest_moves_Å": 2.0, "film's_largest_move_Å": 1.6, "lesser_sites_passed": 2}, {"top_eV": 3.78, "neighbours_at_the_top_Å": "O 1.85, O 1.87, O 1.95, Y 3.27", "next_site_eV": 2.08, "neighbours_there_Å": "O 1.73, O 1.88, O 1.93, Si 2.44", "guest_moves_Å": 2.0, "film's_largest_move_Å": 2.1, "lesser_sites_passed": 2}], "film's_bonds_changed_at_the_end": {"broken": {"Y–O": 8, "Si–O": 2}, "made": {"Y–O": 8, "Si–O": 2}}, "lasting_change_in_the_film_eV": -0.97}}}, "doubts": ["Some of these results are doubtful; see the notes after them."], "notes_on_the_results": {"doubts": ["In cell 1 the guest leaves the film damaged, so a lower way probably exists, which may be a collective one.", "At the highest top in cell 2, in r²SCAN, r²SCAN+rVV10, PBEsol, HSE06 and DD-PBE0, an electron lies in the film, away from the guest.", "At the highest top in cell 2, the state in r²SCAN, r²SCAN+rVV10, PBEsol, HSE06 and DD-PBE0 has opposite spins on different atoms, but the structure was found without spin.", "In the single step over the highest top in cell 2, one of the film's atoms moves 1.9 Å, and the guest only 0.4 Å. That may be what frees the guest, or a lower chain may avoid it."]}, "run_times": ["further relaxations at one charge, in r²SCAN at the searches' cutoff, in our DFT code, 2 runs (111 atoms): 1,050 to 1,700 s each on 8 vCPUs (AMD EPYC).", "a stretch of the search for hops, in r²SCAN at the searches' cutoff, in our DFT code, 8 runs (111 atoms): 6,614 to 8,219 s each on 8 vCPUs (AMD EPYC).", "searches for saddles and their ends with a learned potential, and not DFT, 4 runs (111 atoms): 890 to 1,077 s each on one shared H100.", "saddles from proposed paths, in r²SCAN at the searches' cutoff, in our DFT code, 2 runs (111 atoms): 2,395 to 5,942 s each on 8 vCPUs (AMD EPYC).", "a stretch of the search for hops, in r²SCAN at the searches' cutoff, in our DFT code (111 atoms): 4,864 s on 16 vCPUs (AMD EPYC).", "single points in r²SCAN, with the search for lower states, in our DFT code, 8 runs (110 to 111 atoms): 105 to 1,882 s each on 8 vCPUs (AMD EPYC, AMD EPYC 9755, Intel Xeon).", "single points in r²SCAN, then r²SCAN+rVV10, then PBEsol, with the search for lower states, in our DFT code, 6 runs (111 atoms): 134 to 1,137 s each on 8 vCPUs (AMD EPYC, AMD EPYC 9755, Intel Xeon).", "single points in HSE06, then DD-PBE0, with the search for lower states, in our DFT code (111 atoms): 519 s on 16 vCPUs (Intel Xeon).", "single points in HSE06, then DD-PBE0, with the search for lower states, in our DFT code, 5 runs (111 atoms): 16 to 42 s each on one H100.", "relaxations of the film with the guest taken out, in r²SCAN at the searches' cutoff, in our DFT code, 2 runs (110 atoms): 343 to 994 s each on 4 vCPUs (AMD EPYC, Intel Xeon).", "single point with r²SCAN, then the RPA, in our DFT code, 3 runs (111 atoms): 40 s each on one H100.", "bands that could complete a lower chain, in r²SCAN at the searches' cutoff, in our DFT code (111 atoms): 96 s on one H100."]}